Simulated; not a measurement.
{"formula": "VRu4Si3", "space_group": "P4/mmm", "property": "orbital make-up of the electronic states", "method": {"name": "r²SCAN, with Löwdin's projections of the states", "program": "our DFT code", "known_error": "In our tests on 61 crystals, our DFT code and VASP agreed within 0.05 eV on a centre and 1 point on a share nine times in ten, but another choice of orbitals often changes a share by 10 to 60% of itself, and typically moves a centre by 0.1 eV, or by 0.3 for an early metal's d and 0.7 for a metal's p."}, "notes": ["Our DFT code projects the states on free atoms' orbitals, made orthogonal by Löwdin's method, and our own script averages over energy, so counts and shares are approximate.", "A shell's centre is the mean energy of the middle 80% of its filled states, over all its element's atoms, and its marks are the means around their 10% and 90% points. Its count includes its share of the bonds, so a formally empty shell has one too.", "Energies are from the Fermi level, and states are counted down to −12 eV, or −17 for V 3d and Si 3p. A shell may have gaps between its marks, so its centre is a mean and needn't be a level. Weight in a distant band can pull a mark far out, and the centre too.", "Densities of states are of both spins, and are converged to about 5%, except beside narrow peaks and in dips. Those at the Fermi level are averaged over about 0.1 eV, so beside a steep edge they take in its tail.", "The rest of the states lies in shells that aren't named, such as most elements' outer s, or in no orbital, as between the atoms. Most metals' empty p shells aren't projected on, so their neighbours' counts and shares take in part of that weight.", "The remaining notes are on the crystal's structure and ground state.", "r²SCAN can give a metal moments that are too large, or that the real one lacks, and can choose the wrong order."], "values": {"filled_shells": {"V 3d": {"electrons_per_atom": 3.8, "centre_eV": -2.59, "lower_mark_eV": -5.7, "upper_mark_eV": -0.2}, "Ru 4d": {"electrons_per_atom": 7.5, "centre_eV": -3.67, "lower_mark_eV": -6.8, "upper_mark_eV": -1.6}, "Si 3p": {"electrons_per_atom": 2.6, "centre_eV": -5.51, "lower_mark_eV": -8.6, "upper_mark_eV": -2.4}}, "states_at_the_fermi_level_per_eV_per_atom": 0.17, "mean_states_per_eV_per_atom_in_ranges_from_the_fermi_level": {"−1.5 to 0 eV": 0.34, "−0.3 to 0 eV": 0.4, "0 to 0.3 eV": 0.25, "0 to 1.5 eV": 0.8}, "shares_at_the_fermi_level_percent": {"V 3d": 52, "Ru 4d": 26, "Si 3p": 6, "the rest": 15}, "states_at_the_fermi_level_per_eV_per_atom_of_its_element": {"V 3d": 0.71, "Ru 4d": 0.087, "Si 3p": 0.029}}, "structure": {"cell": {"a": 4.142, "c": 5.863}, "sites": [["V", "1a", 0, 0, 0], ["Ru", "4i", 0, 0.5, 0.2579], ["Si", "1b", 0, 0, 0.5], ["Si", "1c", 0.5, 0.5, 0], ["Si", "1d", 0.5, 0.5, 0.5]], "relaxed_in": "r²SCAN", "starting_structure": "a calculated one from the Alexandria database"}, "ground_state": {"method": "r²SCAN", "program": "our DFT code", "energy_above_hull_meV_per_atom": 11, "magnetic_order": "antiferromagnetic"}, "notes_on_the_results": {"notes": ["Within 1.5 eV of the Fermi level the density of states, per eV and atom and averaged over about 0.1 eV, is highest (1.27) at +1.25 eV. Within 1.5 eV of the Fermi level it is lowest (0.15) at −0.65 eV."]}, "run_times": {"this_property": ["Our DFT code, r²SCAN single point with density of states (16 atoms, 7×7×7 k-mesh, 13×13×13 k-mesh for the density of states, spin-polarised): 63 s on 16 vCPUs (AMD EPYC)."]}}